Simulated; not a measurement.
{"formula": "Cs2TeI6", "space_group": "Fm-3m", "property": "relaxed structure and ground state", "method": {"name": "PBEsol", "program": "VASP 6.6.1", "in_general": "The crystal is relaxed with density functional theory in VASP, a plane-wave PAW code, using PBEsol, a GGA functional, with spin. DFT starts from a learned potential's guess (PET-MAD or PET-OMat) where that lies near the starting structure, and from the starting structure too where the guess goes far. A few collinear magnetic orders are tried wherever a moment survives, and the relaxation keeps the starting symmetry unless such an order lowers it. All this is at 0 K, for perfectly ordered crystals, without zero-point energy, spin–orbit coupling, a Hubbard U or long-range dispersion forces. VASP gives the energies, forces and stresses, and our own optimiser moves the atoms and the cell, with the stress corrected for the finite cutoff.", "caveats": ["Spin–orbit coupling, which is left out, may narrow this gap. In our tests on 207 iodides, pooled over methods from PBE and r²SCAN to hybrids and G₀W₀, it took 0.2 eV off the gap in the median, and up to 0.5."]}, "values": {"volume_Å3_per_atom": 43.42, "density_g_per_cm3": 4.91, "formation_energy_eV_per_atom": -0.825, "band_gap_eV": 1.14, "least_direct_gap_eV": 1.52, "magnetic_order": "none"}, "structure": {"cell": {"a": 11.605}, "sites": [["Cs", "8c", 0.25, 0.25, 0.25], ["Te", "4a", 0, 0, 0], ["I", "24e", 0.2527, 0, 0]], "relaxed_in": "PBEsol", "starting_structure": "a calculated one from the Materials Project", "before_relaxation": {"space_group": "Fm-3m", "cell": {"a": 11.865}, "sites": [["Cs", "8c", 0.25, 0.25, 0.25], ["Te", "4a", 0, 0, 0], ["I", "24e", 0.2493, 0, 0]]}}, "measured": ["Measured at an unlisted temperature: a = 11.700 Å (Manojlovic, Bulletin of the Institute of Nuclear Sciences Boris Kidrich 6, 149, 1956; COD 1534979). The relaxed volume is 2.4% smaller. Only the cell is compared, since that entry's coordinates are uncertain."], "notes_on_the_results": {"notes": ["Relaxed Cs₂TeI₆: space group Fm-3m, 9 atoms in the primitive cell, 43.42 Å³ per atom, 4.91 g/cm³", "Neighbours: Cs has 12 I at 4.10 Å [CsI₁₂ cuboctahedron]. Te has 6 I at 2.93 Å [TeI₆ octahedron]. I has 1 Te at 2.93 Å and 4 Cs at 4.10 Å.", "Formation energy: −0.825 eV per atom, from bcc Cs (space group Im-3m), trigonal Te (space group P3_121) and solid I₂ (space group Cmce).", "Magnetism: no moments survive from a start with parallel spins.", "Band gap (PBEsol): 1.14 eV, indirect, from Γ to L. The least direct gap is 1.52 eV, at L. Spin–orbit coupling, which is left out, may narrow this gap. In our tests on 207 iodides, pooled over methods from PBE and r²SCAN to hybrids and G₀W₀, it took 0.2 eV off the gap in the median, and up to 0.5."]}, "run_times": {"this_calculation": ["VASP, PBEsol single point (9 atoms, 16 k-points, spin-polarised, light settings): 21 s on 16 vCPUs (Intel Xeon).", "The learned potential PET-OMat, finite-difference Hessian to precondition DFT's relaxation, 2 runs (9 atoms): 10 s each on 4 vCPUs (Intel Xeon).", "VASP, PBEsol relaxation, 2 runs (9 atoms): 72 s (4×4×4 k-mesh, 3 steps) and 97 s (16 k-points, 5 steps) on 16 vCPUs (AMD EPYC).", "VASP, PBEsol single point with band energies (9 atoms, 3×3×3 k-mesh, bands at 35 k-points): 68 s on 16 vCPUs (AMD EPYC).", "Together these used 70 vCPU-minutes."]}}